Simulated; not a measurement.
{"formula": "AgBi2RuO6", "space_group": "R3", "property": "magnetocrystalline anisotropy and orbital moments", "method": {"name": "r²SCAN with spin–orbit coupling, in the projected form, by second variation", "program": "dft", "known_error": "On insulators with first-row d³ or high-spin d⁵ ions in our tests, it missed the measured anisotropy by up to 0.35 meV per magnetic atom. On eight of those in the DFT code, second variation missed by up to 0.13 meV, which was half of that crystal's measured value, and gave the wrong sign for one with a tiny anisotropy. r²SCAN has no unique form for spins that can tilt. On 60 random magnets with small cells, in the DFT code but with older PAW data and coarser k-meshes, the spin–orbit part in its multicollinear form, which we trust less, differed from the projected form's by a median of 21%, and had the other sign for 6. In the projected form, second variation came within 10% of self-consistent runs for 56 of the 58 of those that had both."}, "notes": ["These values belong to the calculated collinear order, which may well not be the real one, and another order would have others.", "With so heavy an element, second variation can be a third off a self-consistent result.", "With 4d and 5d ions we have set three insulators against measurements, whose sizes are uncertain by a factor of two or three. For SrRu₂O₆ and NaOsO₃ r²SCAN gave the measured easy axis, but a smaller size, by up to about five times, or fifteen with canting left out. For (NH₄)₂ReF₆, with rubidium standing in for its ammonium, it gave about twice the size that a powder's susceptibility suggests, and the other sign.", "The anisotropy is for 0 K, and includes the dipolar energy. We haven't tested the orbital moments against measurements.", "An element's sites are numbered as they come in the structure.", "The remaining notes are on the crystal's structure and ground state.", "With spin–orbit coupling a gap in r²SCAN is usually too narrow, so it needn't be nearer the real one than the gap without.", "The magnetic orders were compared without spin–orbit coupling, which is strong on Ru, and can change which is lowest.", "r²SCAN can choose the wrong magnetic order, or give one to a crystal that really has none."], "caution": "The crystal's structure or ground state is in some doubt; see the notes after the results.", "values": {"anisotropy_constant_MJ_per_m3": 0.75, "anisotropy_energy_meV_per_magnetic_atom": 0.66, "easy_axis": "[−0.46 1 −0.22]", "hard_axis": "[1 0.01 −0.73]", "direction_is_clear_of_the_known_error": true, "orbital_moments_μB": {"spins along [−0.46 1 −0.22]": {"Ag": 0.002, "Ru": -0.021, "O1": 0.002}, "spins along [1 0.91 0.13]": {"Ag": 0.003, "Ru": -0.021, "O1": 0.003}}}, "structure": {"cell": {"a": 5.834, "c": 14.26}, "sites": [["Ag", "3a", 0, 0, 0], ["Bi", "3a", 0, 0, 0.2371], ["Bi", "3a", 0, 0, 0.7505], ["Ru", "3a", 0, 0, 0.5366], ["O", "9b", 0.0736, 0.3526, 0.1357], ["O", "9b", 0.0718, 0.6602, 0.2946]], "relaxed_in": "r²SCAN", "starting_structure": "a calculated one from the Alexandria database"}, "ground_state": {"method": "r²SCAN", "program": "dft", "energy_above_hull_meV_per_atom": 47, "magnetic_order": "antiferromagnetic"}, "notes_on_the_results": {"notes": ["In the calculated order, spins are opposed in 2/3 of the Ru–Ru pairs at 5.83 Å and in none at 8.24 Å. The real crystal's pattern can be another.", "Spin–orbit coupling is added to the collinear state by second variation. In r²SCAN the spin moments within atomic spheres are Ru ±1.41, O1 ±0.14, O2 ±0.04 μB. Without spin–orbit coupling, and on a rough k-mesh, the gap is about 0.8 eV.", "The easiest direction is [−0.46 1 −0.22]. Spins along [1 0.91 0.13] cost 0.66 meV per magnetic atom more, and along [1 0.01 −0.73], the hardest, 1.04. The barrier between the first two is K = 0.75 MJ/m³, to within about 0.03 from the k-points and their smearing. The order has less symmetry than the crystal, and this is for the domain whose spins are reversed by the shortest step along [211] and kept by that along [1 −1 −1].", "In meV per magnetic atom, the energy along [1 0.91 0.13] less that along [−0.46 1 −0.22] is made of +0.66 from spin–orbit coupling in second variation and −0.01 from the dipolar fields between the atoms (without a sample's shape). Half the change in each element's spin–orbit energy is Ag +0.04, Bi +0.46, Ru +0.25, O −0.01. That splits what two elements cause together equally between them, and would add up to the first part if second order were exact.", "Orbital moments are means over a site's atoms, projected on orthogonalised (Löwdin) atomic orbitals, in second variation, and positive where parallel to the atom's spin.", "The dipolar part is summed over the spin density of the run without spin–orbit coupling. It leaves out each atom's field on itself, taking an atom to be all the points that lie nearest to it.", "In its projected form, r²SCAN sees the spin density only along the direction that is being tested, so a tilt of the spins away from that direction has no exchange field.", "The finest k-mesh has 480 points, with a smearing of 0.05 eV. The directions are compared by their free energies at that smearing. The PAW data and the cutoff, of 594 eV, are the defaults of the DFT code.", "The remaining notes are on the crystal's structure and ground state.", "A non-collinear magnetic order, of which none was calculated, is likely to be lower.", "In its magnetic order, a distortion strains the crystal by up to 1.7% and shifts atoms by up to 0.06 Å, which is averaged out in the structure that is given.", "Without a U, the gap in r²SCAN of a compound with moments on an open d shell can be several times too narrow."]}, "run_times": {"this_property": ["r²SCAN single point (20 atoms, 60 k-points, spin-polarised): 68 s on 8 vCPUs (Intel Xeon).", "NumPy and SciPy, dipolar sum over the spin density: 11 s on 8 vCPUs (Intel Xeon).", "r²SCAN single point with force-theorem magnetic anisotropy, continued from the converged state (20 atoms, 60 k-points, 480-point k-mesh for the non-self-consistent bands, spin-polarised): 13 min on 8 vCPUs (Intel Xeon).", "Together these used 1.9 vCPU-hours."]}}